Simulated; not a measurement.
{"formula": "LiNi2Ge", "space_group": "Fm-3m", "property": "Bader charges", "method": {"name": "r²SCAN, with Bader's analysis of the density", "program": "our DFT code", "known_error": "In our tests on over 100 crystals, our DFT code's and VASP's mean charges of an element differed by 0.01 e in the median, and by about 0.3 e at most, in perchlorates, where our DFT code's match a calculation with all the electrons."}, "notes": ["A Bader charge is not an oxidation state: in a salt it's usually smaller, and in an alloy it also counts how the atoms share the space.", "Our own script averages the atoms' charges, and gives any maximum of the density on a bond between two like atoms of a non-metal or metalloid to those atoms.", "Electrons between the atoms, as in an electride, count as an atom's unless the density has a maximum there."], "values": {"mean_charges_e": {"Li": 0.83, "Ni": -0.31, "Ge": -0.2}, "mean_basin_volumes_Å3": {"Li": 2.8, "Ni": 13.2, "Ge": 15.1}}, "structure": {"cell": {"a": 5.617}, "sites": [["Li", "4a", 0, 0, 0], ["Ni", "8c", 0.25, 0.25, 0.25], ["Ge", "4b", 0.5, 0.5, 0.5]], "relaxed_in": "r²SCAN", "starting_structure": "a calculated one from the Materials Project"}, "ground_state": {"method": "r²SCAN", "program": "our DFT code", "energy_above_hull_meV_per_atom": 6, "magnetic_order": "none"}, "run_times": {"this_property": ["Our DFT code, r²SCAN single point with Bader charges (4 atoms, 17×17×17 k-mesh): 9 s on 4 vCPUs (AMD EPYC)."]}}